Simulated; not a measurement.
{"series": "Sb in place of the Si on the dangling bonds in a stack of Si₃N₄ on the polar faces of GaN", "what_changes": "the site", "about": "These values are gathered from the members' own records, and the series may have further members that aren't given here. A pair of members is compared in the methods that have both. The methods disagree on it if two put it in opposite orders, each by more than any stated margin, and it's otherwise too close to tell if one is within that margin. Signs are counted likewise. A percentage is null where the mean size is within the margin. Agreement between methods doesn't show that they're right.", "quantities": [{"quantity": "the energy that passivation takes up, in eV, with atoms exchanged with their elements and the Fermi level at mid-gap in GaN", "methods_and_checks": ["Plane-wave PAW DFT, with waves that fade out about a cutoff of 510 eV and end at 561, the one k-point (¼, ¼, ¼) and 0.01 eV of Gaussian smearing. The meta-GGA r²SCAN and the screened hybrid HSE06 each relaxed all the atoms, at a fixed lattice. The learned potential PET-MAD proposed the forms. Each defect is in its lowest held charge, and a group such as OH is whole unless a note says otherwise. A layer's band edges are calculated apart, in the same functional on a k-mesh, and lined up by the potential at its inner atoms. They are the bulk material's, and lack a thin layer's confinement, though a monolayer's are those of the lone sheet. A crystal's have r²SCAN's shift from spin–orbit coupling, which nothing else has, and a glass's lie in the tails of its bands. Against 10 measured activation energies of H₂'s reaction with dangling bonds and of the H's loss, with zero-point terms, HSE06 was 0.35 eV off on average (16% of their size). That missed our marks, but beat predicting no change between like cases. The others' mean misses were: HISS 0.36 eV (17%), r²SCAN 0.39 eV (18%). At the Si and Ge of a channel, its barriers counted from H₂ in the gas were on average 0.33 eV too low (21%), and its energies to free an H atom 0.48 eV too high (18%). Some of the measured barriers count from H₂ dissolved in the oxide, which could move that first error by 0.1 eV (6%) either way. Those are all in Si, SiGe, SiC or SiO₂, and no other material's, passivant's or step's energy was checked. r²SCAN's anharmonic X–H stretches were on average 2.6% from 12 measured ones, some of them on free surfaces. That failed our check, as it did no better between like cases than predicting no change. Against 10 measured levels of dangling bonds at Si and SiC under SiO₂, HSE06 was 0.58 eV off on average (28% of the gap). That failed our check, as it did no better between like cases than predicting no change. On Si its +1/0 levels were on average 0.31 eV too low (28%), and its 0/−1 levels 0.13 eV too high (12%). On SiC those of a C adatom over a second-layer C, which may not be the measured centre, were 2.01 eV too high (62%). On the hollow site, which was tried afterwards, its +1/0 level was 0.43 eV too low (13%), and its 0/−1 level 0.92 eV too high (28%). Against 46 measured levels of main-group defects in bulk crystals, placed in the middle of such stacks' channels, HSE06 gave a value for 43, and was 0.13 eV off on average (7% of the gap). That missed our marks, but beat predicting no change between like cases. Against 24 measured levels of transition metals placed likewise, HSE06 was 0.18 eV off on average (13% of the gap). That passed our check. Against 9 measured levels in insulators, which are less surely assigned, HSE06 gave a value for 7, and was 0.54 eV off on average (8% of the insulator's calculated gap), mostly too low. That missed our marks, but beat predicting no change between like cases. Against 36 measured valence offsets at insulators, HSE06 was 0.73 eV off on average (36% of their size), mostly too low. That missed our marks, but beat predicting no change between like cases. HSE06's isotropic hyperfine couplings were a median of 22% from 9 measured ones. That missed our marks, but beat predicting no change between like cases. For Si₃N₄ on the polar faces of GaN, the HSE06 barrier for holes from amorphous Si₃N₄ into GaN, at its (0001) face, is 0.10 eV (23%) over the median of 4 laboratories' measurements, which span 1.6 eV. For Si₃N₄ on the polar faces of GaN, the HSE06 barrier for holes from GaN into amorphous Si₃N₄, at its (000-1) face, is 0.51 eV (11% of the latter layer's calculated gap) under the median of 2 laboratories' measurements. At the nitride's K centre (a dangling bond on Si with three N behind it), HSE06 had the neutral's spin on that Si, as measured, at 6 of 6 sites, and the measured negative U at 2 of 6 sites (with no value at 1). The mean of its two levels was 1.22 eV too low (27% of the gap). This is no independent check. "], "members": [{"member": "a dangling bond on Si, backed by three N, at H166, 5.1 Å into the amorphous Si₃N₄ from interface 2, the N face, (000-1), of GaN under Si₃N₄", "note": "With the passivant: In HSE06's charge +2 the stack's own anions have bonded to each other (N273–N283), which takes two holes. A level that makes such a bond may be the stack's own, and the search reaches it beside only some defects. ", "HSE06": 1.57, "HISS": 1.69, "r²SCAN": 1.56}, {"member": "a dangling bond on Si, backed by three N, at H168, 1.0 Å into the amorphous Si₃N₄ from interface 2, the N face, (000-1), of GaN under Si₃N₄", "note": "At mid-gap HSE06 has the charge +1 when bare, and 0 with the passivant.", "HSE06": 2.41, "HISS": 2.39, "r²SCAN": 2.13}], "agreement": {"margin": 0.05, "all methods": {"on_each_member's_sign": {"agree": 2, "disagree": 0}, "on_each_pair's_order": {"agree": 1, "disagree": 0}}, "HISS against HSE06": {"on_each_member's_sign": {"agree": 2, "disagree": 0}, "on_each_pair's_order": {"agree": 1, "disagree": 0}, "mean_difference": 0.05, "mean_absolute_difference_as_percent_of_the_mean_size": 3.5, "mean_absolute_difference_in_changes_between_members_as_percent_of_their_mean_size": 16.7}, "r²SCAN against HSE06": {"on_each_member's_sign": {"agree": 2, "disagree": 0}, "on_each_pair's_order": {"agree": 1, "disagree": 0}, "mean_difference": -0.145, "mean_absolute_difference_as_percent_of_the_mean_size": 7.3, "mean_absolute_difference_in_changes_between_members_as_percent_of_their_mean_size": 32.1}}}, {"quantity": "the level 0/−1 with the passivant, in eV over the valence edge of GaN", "methods_and_checks": ["Plane-wave PAW DFT, with waves that fade out about a cutoff of 510 eV and end at 561, the one k-point (¼, ¼, ¼) and 0.01 eV of Gaussian smearing. The meta-GGA r²SCAN and the screened hybrid HSE06 each relaxed all the atoms, at a fixed lattice. The learned potential PET-MAD proposed the forms. Each defect is in its lowest held charge, and a group such as OH is whole unless a note says otherwise. A layer's band edges are calculated apart, in the same functional on a k-mesh, and lined up by the potential at its inner atoms. They are the bulk material's, and lack a thin layer's confinement, though a monolayer's are those of the lone sheet. A crystal's have r²SCAN's shift from spin–orbit coupling, which nothing else has, and a glass's lie in the tails of its bands. Against 10 measured activation energies of H₂'s reaction with dangling bonds and of the H's loss, with zero-point terms, HSE06 was 0.35 eV off on average (16% of their size). That missed our marks, but beat predicting no change between like cases. The others' mean misses were: HISS 0.36 eV (17%), r²SCAN 0.39 eV (18%). At the Si and Ge of a channel, its barriers counted from H₂ in the gas were on average 0.33 eV too low (21%), and its energies to free an H atom 0.48 eV too high (18%). Some of the measured barriers count from H₂ dissolved in the oxide, which could move that first error by 0.1 eV (6%) either way. Those are all in Si, SiGe, SiC or SiO₂, and no other material's, passivant's or step's energy was checked. r²SCAN's anharmonic X–H stretches were on average 2.6% from 12 measured ones, some of them on free surfaces. That failed our check, as it did no better between like cases than predicting no change. Against 10 measured levels of dangling bonds at Si and SiC under SiO₂, HSE06 was 0.58 eV off on average (28% of the gap). That failed our check, as it did no better between like cases than predicting no change. On Si its +1/0 levels were on average 0.31 eV too low (28%), and its 0/−1 levels 0.13 eV too high (12%). On SiC those of a C adatom over a second-layer C, which may not be the measured centre, were 2.01 eV too high (62%). On the hollow site, which was tried afterwards, its +1/0 level was 0.43 eV too low (13%), and its 0/−1 level 0.92 eV too high (28%). Against 46 measured levels of main-group defects in bulk crystals, placed in the middle of such stacks' channels, HSE06 gave a value for 43, and was 0.13 eV off on average (7% of the gap). That missed our marks, but beat predicting no change between like cases. Against 24 measured levels of transition metals placed likewise, HSE06 was 0.18 eV off on average (13% of the gap). That passed our check. Against 9 measured levels in insulators, which are less surely assigned, HSE06 gave a value for 7, and was 0.54 eV off on average (8% of the insulator's calculated gap), mostly too low. That missed our marks, but beat predicting no change between like cases. Against 36 measured valence offsets at insulators, HSE06 was 0.73 eV off on average (36% of their size), mostly too low. That missed our marks, but beat predicting no change between like cases. HSE06's isotropic hyperfine couplings were a median of 22% from 9 measured ones. That missed our marks, but beat predicting no change between like cases. For Si₃N₄ on the polar faces of GaN, the HSE06 barrier for holes from amorphous Si₃N₄ into GaN, at its (0001) face, is 0.10 eV (23%) over the median of 4 laboratories' measurements, which span 1.6 eV. For Si₃N₄ on the polar faces of GaN, the HSE06 barrier for holes from GaN into amorphous Si₃N₄, at its (000-1) face, is 0.51 eV (11% of the latter layer's calculated gap) under the median of 2 laboratories' measurements. At the nitride's K centre (a dangling bond on Si with three N behind it), HSE06 had the neutral's spin on that Si, as measured, at 6 of 6 sites, and the measured negative U at 2 of 6 sites (with no value at 1). The mean of its two levels was 1.22 eV too low (27% of the gap). This is no independent check. "], "members": [{"member": "a dangling bond on Si, backed by three N, at H166, 5.1 Å into the amorphous Si₃N₄ from interface 2, the N face, (000-1), of GaN under Si₃N₄", "note": "With the passivant: In HSE06's charge +2 the stack's own anions have bonded to each other (N273–N283), which takes two holes. A level that makes such a bond may be the stack's own, and the search reaches it beside only some defects. ", "HSE06": 2.62, "HISS": 3.12, "TASK": 2.27, "r²SCAN": 1.93}, {"member": "a dangling bond on Si, backed by three N, at H168, 1.0 Å into the amorphous Si₃N₄ from interface 2, the N face, (000-1), of GaN under Si₃N₄", "note": "In HSE06 these two charges are never the lowest together.", "HSE06": 4.22, "HISS": 4.72, "TASK": 3.97, "r²SCAN": 3.6}], "agreement": {"margin": 0.05, "HISS against HSE06": {"on_each_member's_sign": {"agree": 2, "disagree": 0}, "on_each_pair's_order": {"agree": 1, "disagree": 0}, "mean_difference": 0.5, "mean_absolute_difference_as_percent_of_the_mean_size": 14.6, "mean_absolute_difference_in_changes_between_members_as_percent_of_their_mean_size": 0.0}, "TASK against HSE06": {"on_each_member's_sign": {"agree": 2, "disagree": 0}, "on_each_pair's_order": {"agree": 1, "disagree": 0}, "mean_difference": -0.3, "mean_absolute_difference_as_percent_of_the_mean_size": 8.8, "mean_absolute_difference_in_changes_between_members_as_percent_of_their_mean_size": 6.3}, "r²SCAN against HSE06": {"on_each_member's_sign": {"agree": 2, "disagree": 0}, "on_each_pair's_order": {"agree": 1, "disagree": 0}, "mean_difference": -0.655, "mean_absolute_difference_as_percent_of_the_mean_size": 19.2, "mean_absolute_difference_in_changes_between_members_as_percent_of_their_mean_size": 4.4}}}, {"quantity": "the level −1/−2 with the passivant, in eV over the valence edge of GaN", "methods_and_checks": ["Plane-wave PAW DFT, with waves that fade out about a cutoff of 510 eV and end at 561, the one k-point (¼, ¼, ¼) and 0.01 eV of Gaussian smearing. The meta-GGA r²SCAN and the screened hybrid HSE06 each relaxed all the atoms, at a fixed lattice. The learned potential PET-MAD proposed the forms. Each defect is in its lowest held charge, and a group such as OH is whole unless a note says otherwise. A layer's band edges are calculated apart, in the same functional on a k-mesh, and lined up by the potential at its inner atoms. They are the bulk material's, and lack a thin layer's confinement, though a monolayer's are those of the lone sheet. A crystal's have r²SCAN's shift from spin–orbit coupling, which nothing else has, and a glass's lie in the tails of its bands. Against 10 measured activation energies of H₂'s reaction with dangling bonds and of the H's loss, with zero-point terms, HSE06 was 0.35 eV off on average (16% of their size). That missed our marks, but beat predicting no change between like cases. The others' mean misses were: HISS 0.36 eV (17%), r²SCAN 0.39 eV (18%). At the Si and Ge of a channel, its barriers counted from H₂ in the gas were on average 0.33 eV too low (21%), and its energies to free an H atom 0.48 eV too high (18%). Some of the measured barriers count from H₂ dissolved in the oxide, which could move that first error by 0.1 eV (6%) either way. Those are all in Si, SiGe, SiC or SiO₂, and no other material's, passivant's or step's energy was checked. r²SCAN's anharmonic X–H stretches were on average 2.6% from 12 measured ones, some of them on free surfaces. That failed our check, as it did no better between like cases than predicting no change. Against 10 measured levels of dangling bonds at Si and SiC under SiO₂, HSE06 was 0.58 eV off on average (28% of the gap). That failed our check, as it did no better between like cases than predicting no change. On Si its +1/0 levels were on average 0.31 eV too low (28%), and its 0/−1 levels 0.13 eV too high (12%). On SiC those of a C adatom over a second-layer C, which may not be the measured centre, were 2.01 eV too high (62%). On the hollow site, which was tried afterwards, its +1/0 level was 0.43 eV too low (13%), and its 0/−1 level 0.92 eV too high (28%). Against 46 measured levels of main-group defects in bulk crystals, placed in the middle of such stacks' channels, HSE06 gave a value for 43, and was 0.13 eV off on average (7% of the gap). That missed our marks, but beat predicting no change between like cases. Against 24 measured levels of transition metals placed likewise, HSE06 was 0.18 eV off on average (13% of the gap). That passed our check. Against 9 measured levels in insulators, which are less surely assigned, HSE06 gave a value for 7, and was 0.54 eV off on average (8% of the insulator's calculated gap), mostly too low. That missed our marks, but beat predicting no change between like cases. Against 36 measured valence offsets at insulators, HSE06 was 0.73 eV off on average (36% of their size), mostly too low. That missed our marks, but beat predicting no change between like cases. HSE06's isotropic hyperfine couplings were a median of 22% from 9 measured ones. That missed our marks, but beat predicting no change between like cases. For Si₃N₄ on the polar faces of GaN, the HSE06 barrier for holes from amorphous Si₃N₄ into GaN, at its (0001) face, is 0.10 eV (23%) over the median of 4 laboratories' measurements, which span 1.6 eV. For Si₃N₄ on the polar faces of GaN, the HSE06 barrier for holes from GaN into amorphous Si₃N₄, at its (000-1) face, is 0.51 eV (11% of the latter layer's calculated gap) under the median of 2 laboratories' measurements. At the nitride's K centre (a dangling bond on Si with three N behind it), HSE06 had the neutral's spin on that Si, as measured, at 6 of 6 sites, and the measured negative U at 2 of 6 sites (with no value at 1). The mean of its two levels was 1.22 eV too low (27% of the gap). This is no independent check. "], "members": [{"member": "a dangling bond on Si, backed by three N, at H166, 5.1 Å into the amorphous Si₃N₄ from interface 2, the N face, (000-1), of GaN under Si₃N₄", "note": "With the passivant: In HSE06's charge +2 the stack's own anions have bonded to each other (N273–N283), which takes two holes. A level that makes such a bond may be the stack's own, and the search reaches it beside only some defects. ", "HSE06": 3.33, "HISS": 3.85, "TASK": 3.06, "r²SCAN": 2.78}, {"member": "a dangling bond on Si, backed by three N, at H168, 1.0 Å into the amorphous Si₃N₄ from interface 2, the N face, (000-1), of GaN under Si₃N₄", "note": "In HSE06 these two charges are never the lowest together.", "HSE06": 4.05, "HISS": 4.58, "TASK": 3.79, "r²SCAN": 3.5}], "agreement": {"margin": 0.05, "HISS against HSE06": {"on_each_member's_sign": {"agree": 2, "disagree": 0}, "on_each_pair's_order": {"agree": 1, "disagree": 0}, "mean_difference": 0.525, "mean_absolute_difference_as_percent_of_the_mean_size": 14.2, "mean_absolute_difference_in_changes_between_members_as_percent_of_their_mean_size": 1.4}, "TASK against HSE06": {"on_each_member's_sign": {"agree": 2, "disagree": 0}, "on_each_pair's_order": {"agree": 1, "disagree": 0}, "mean_difference": -0.265, "mean_absolute_difference_as_percent_of_the_mean_size": 7.2, "mean_absolute_difference_in_changes_between_members_as_percent_of_their_mean_size": 1.4}, "r²SCAN against HSE06": {"on_each_member's_sign": {"agree": 2, "disagree": 0}, "on_each_pair's_order": {"agree": 1, "disagree": 0}, "mean_difference": -0.55, "mean_absolute_difference_as_percent_of_the_mean_size": 14.9, "mean_absolute_difference_in_changes_between_members_as_percent_of_their_mean_size": 0.0}}}]}